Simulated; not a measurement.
{"formula": "NbAl", "space_group": "P4/mmm", "property": "Bader charges", "method": {"name": "r²SCAN, with Bader's analysis of the density", "program": "our DFT code", "known_error": "In our tests on over 100 crystals, our DFT code's and VASP's mean charges of an element differed by 0.01 e in the median, and by about 0.3 e at most, in perchlorates, where our DFT code's match a calculation with all the electrons."}, "notes": ["A Bader charge is not an oxidation state: in a salt it's usually smaller, and in an alloy it also counts how the atoms share the space.", "Our own script averages the atoms' charges, and gives any maximum of the density on a bond between two like atoms of a non-metal or metalloid to those atoms.", "Electrons between the atoms, as in an electride, count as an atom's unless the density has a maximum there."], "values": {"mean_charges_e": {"Nb": 0.05, "Al": -0.05}, "mean_basin_volumes_Å3": {"Nb": 18.2, "Al": 15.2}}, "structure": {"cell": {"a": 2.826, "c": 4.182}, "sites": [["Nb", "1a", 0, 0, 0], ["Al", "1d", 0.5, 0.5, 0.5]], "relaxed_in": "r²SCAN", "starting_structure": "a calculated one from the Alexandria database"}, "ground_state": {"method": "r²SCAN", "program": "our DFT code", "energy_above_hull_meV_per_atom": 54, "magnetic_order": "none"}, "run_times": {"this_property": ["Our DFT code, r²SCAN single point with Bader charges (2 atoms, 6,358 k-points): 18 s on 4 vCPUs (Intel Xeon)."]}}